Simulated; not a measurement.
{"material": "amorphous Al₀.₆Y₀.₄O₁.₅ on 3C-SiC", "family": "amorphous insulators on silicon, germanium and other cubic channels", "design": {"channel": "3C-SiC", "host": "Al", "guest": "Y", "share": 0.4, "nitrogen": 0}, "what": "one cell of amorphous Al₀.₆Y₀.₄O₁.₅", "formula": "Al26Y18O66", "method": "Quenched from the melt with the learned potential PET-MAD, which also gave the vibrations, and relaxed with its cell in r²SCAN (our DFT code). The gap with vibrations is from one snapshot, so its difference from the gap at rest is noisy. A gap is at Γ. It passes over one filled level for every 20 anions, and up to as many empty ones that are spread over fewer than ten atoms. The optical permittivity is from r²SCAN in VASP.", "check_against_measurements": {"summary": "This method failed its check, against internal photoemission from one group on 12 channels and photoemission from seven groups on silicon. Between channels, a change in the insulator's conduction edge over the channel's valence edge was 0.68 eV off (root mean square), where 0.5 was allowed and predicting no change gives 0.70. A change of insulator was 0.69 eV off for electrons, against 0.64, and 0.87 for holes, against 0.92. Without silica, both were about twice as far off as predicting no change. Against internal photoemission, the conduction edges of insulators other than silica lay 0.5 eV too low on silicon, on average, and 0.5 eV too high on germanium. Barriers for holes were 0.7 eV too high on average, and Al₂O₃'s and HfO₂'s on silicon 0.9 to 2.3 eV too high. Nine of the alloy channels weren't compared, SiGe among them. The channel's gap, which the barrier for electrons subtracts, is unchecked, as are the density, the permittivity and the bonds.", "properties": {}}, "caveats": ["By our own rule, a cell is partly crystallised if its cations' strongest Bragg peak is over half a perfect crystal's. Glassy ones have 0.15 to 0.4 of it, and some lie between.", "The hybrid's gaps of these glasses can miss those of real films by about 2 eV either way. Silica's is 9.9 eV against a measured 8.9 (Afanas'ev and Stesmans, 2000)."], "quench_ps": 13.8, "partly_crystallised": false, "density_g_cm3": 3.962, "optical_permittivity_zz": 3.186, "gap_ev": {"r2scan": 4.565, "hse06": 5.592, "dielectric_dependent_pbe0": 6.947, "dielectric_dependent_pbe0_with_vibrations": 6.558}, "cations": {"Al": {"anions_around": 4.346, "median_bond_angstrom": 1.78}, "Y": {"anions_around": 6.611, "median_bond_angstrom": 2.327}}, "largest_force_left_ev_angstrom": 0.051, "structure_from_learned_potential": {"lattice_angstrom": [[11.234, 0.0, 0.0], [0.0, 11.234, 0.0], [0.0, 0.0, 11.234]], "sites_fractional": [["Al", 0.1924, 0.4572, 0.2158], ["O", 0.6954, 0.8582, 0.7883], ["O", 0.4293, 0.0744, 0.9508], ["Y", 0.1031, 0.2986, 0.4541], ["O", 0.1639, 0.5429, 0.7417], ["Y", 0.5878, 0.6887, 0.7397], ["O", 0.0577, 0.3498, 0.6511], ["O", 0.79, 0.636, 0.3951], ["Y", 0.9782, 0.5668, 0.6642], ["O", 0.5749, 0.8186, 0.0924], ["O", 0.7965, 0.6648, 0.6835], ["O", 0.408, 0.6032, 0.6805], ["O", 0.9135, 0.017, 0.6617], ["Y", 0.6583, 0.2498, 0.502], ["O", 0.8197, 0.8377, 0.4847], ["Al", 0.8434, 0.7844, 0.3348], ["Y", 0.9326, 0.3147, 0.8095], ["Y", 0.3452, 0.1308, 0.3542], ["Y", 0.7659, 0.0426, 0.7867], ["O", 0.5863, 0.4846, 0.7733], ["Al", 0.4137, 0.4455, 0.0491], ["O", 0.4804, 0.1169, 0.517], ["O", 0.0695, 0.3612, 0.2076], ["Y", 0.8935, 0.435, 0.2916], ["O", 0.1391, 0.1425, 0.3225], ["Al", 0.3672, 0.8701, 0.2205], ["O", 0.9943, 0.7784, 0.2946], ["Al", 0.18, 0.3816, 0.7451], ["O", 0.1925, 0.9402, 0.8839], ["Y", 0.7824, 0.5288, 0.0193], ["O", 0.4419, 0.7386, 0.2608], ["O", 0.9365, 0.5107, 0.8639], ["Y", 0.0908, 0.9571, 0.3486], ["Al", 0.3903, 0.7278, 0.9825], ["Al", 0.3926, 0.2249, 0.6088], ["O", 0.5661, 0.9063, 0.3981], ["Al", 0.8418, 0.9878, 0.5288], ["Al", 0.86, 0.1506, 0.3092], ["O", 0.7076, 0.9899, 0.9991], ["O", 0.7403, 0.7061, 0.9342], ["O", 0.7528, 0.3576, 0.1522], ["O", 0.6174, 0.2018, 0.832], ["Al", 0.7592, 0.7055, 0.5384], ["O", 0.502, 0.5469, 0.392], ["O", 0.7006, 0.4042, 0.3693], ["Al", 0.1271, 0.6069, 0.4152], ["Al", 0.4546, 0.4517, 0.6922], ["O", 0.7739, 0.3106, 0.6702], ["O", 0.4758, 0.8824, 0.6281], ["O", 0.8866, 0.1521, 0.9012], ["Al", 0.5558, 0.9818, 0.5351], ["Al", 0.6181, 0.3015, 0.2391], ["O", 0.3081, 0.1962, 0.1569], ["Al", 0.0329, 0.682, 0.1781], ["O", 0.1213, 0.3501, 0.8864], ["O", 0.05, 0.6884, 0.531], ["Al", 0.5457, 0.6809, 0.1577], ["O", 0.2824, 0.9206, 0.3409], ["O", 0.2758, 0.4177, 0.3413], ["O", 0.7577, 0.3696, 0.9092], ["O", 0.3867, 0.1394, 0.7404], ["Y", 0.7417, 0.209, 0.023], ["Al", 0.431, 0.4214, 0.3287], ["O", 0.0958, 0.9802, 0.1192], ["O", 0.6097, 0.684, 0.5479], ["O", 0.3252, 0.3633, 0.7004], ["Y", 0.8983, 0.9505, 0.0649], ["O", 0.5755, 0.1842, 0.1298], ["Al", 0.1733, 0.7852, 0.5504], ["Al", 0.8405, 0.7651, 0.8169], ["O", 0.2761, 0.665, 0.8996], ["O", 0.9149, 0.2703, 0.3889], ["O", 0.6692, 0.6003, 0.2002], ["O", 0.7027, 0.1594, 0.3187], ["O", 0.4863, 0.8042, 0.8806], ["Al", 0.6678, 0.3476, 0.7798], ["O", 0.8949, 0.1289, 0.1568], ["Al", 0.168, 0.8759, 0.0241], ["Al", 0.6537, 0.551, 0.3496], ["O", 0.4407, 0.0069, 0.199], ["Al", 0.4614, 0.2028, 0.8653], ["O", 0.9068, 0.0289, 0.3943], ["Al", 0.4322, 0.1265, 0.0958], ["O", 0.2595, 0.4745, 0.0773], ["O", 0.1442, 0.6038, 0.2563], ["O", 0.1124, 0.925, 0.5397], ["O", 0.2399, 0.7947, 0.6913], ["Y", 0.1103, 0.5497, 0.9458], ["O", 0.4993, 0.2815, 0.3565], ["O", 0.4688, 0.6034, 0.0394], ["Y", 0.1173, 0.1868, 0.1344], ["O", 0.5192, 0.3308, 0.6127], ["O", 0.6995, 0.0457, 0.5733], ["O", 0.4942, 0.4141, 0.1816], ["O", 0.9033, 0.9033, 0.8787], ["Y", 0.0561, 0.9108, 0.7456], ["O", 0.034, 0.4829, 0.4353], ["O", 0.4372, 0.338, 0.9391], ["Al", 0.6416, 0.8463, 0.9517], ["O", 0.7915, 0.8681, 0.2163], ["O", 0.3096, 0.828, 0.0783], ["Al", 0.2752, 0.653, 0.7457], ["O", 0.2713, 0.2201, 0.5116], ["O", 0.0738, 0.749, 0.0447], ["O", 0.9928, 0.7311, 0.7713], ["Y", 0.6318, 0.9813, 0.227], ["O", 0.2579, 0.6859, 0.4627], ["Y", 0.3718, 0.9503, 0.7903], ["Y", 0.4485, 0.7391, 0.457], ["O", 0.9355, 0.5682, 0.1335]]}, "structure_after_r2scan": {"lattice_angstrom": [[11.279, -0.15, 0.016], [-0.15, 11.11, -0.253], [0.016, -0.253, 11.238]], "sites_fractional": [["Al", 0.1881, 0.4581, 0.2141], ["O", 0.7021, 0.8544, 0.7892], ["O", 0.4317, 0.0714, 0.9523], ["Y", 0.1029, 0.3023, 0.4509], ["O", 0.1694, 0.5452, 0.7339], ["Y", 0.5943, 0.6937, 0.7227], ["O", 0.0559, 0.3468, 0.6456], ["O", 0.8201, 0.612, 0.4048], ["Y", 0.9886, 0.5705, 0.6559], ["O", 0.5631, 0.8126, 0.0872], ["O", 0.8042, 0.6686, 0.6804], ["O", 0.4158, 0.6017, 0.6702], ["O", 0.9038, 0.995, 0.6554], ["Y", 0.6568, 0.2482, 0.5007], ["O", 0.8033, 0.8343, 0.4619], ["Al", 0.8125, 0.7602, 0.3091], ["Y", 0.9296, 0.3196, 0.8025], ["Y", 0.3358, 0.1265, 0.356], ["Y", 0.7658, 0.0419, 0.7842], ["O", 0.5927, 0.4926, 0.7739], ["Al", 0.417, 0.446, 0.0532], ["O", 0.4718, 0.1105, 0.5179], ["O", 0.0635, 0.362, 0.2022], ["Y", 0.8861, 0.4412, 0.2941], ["O", 0.1318, 0.1395, 0.3237], ["Al", 0.3593, 0.8677, 0.2221], ["O", 0.9718, 0.784, 0.2805], ["Al", 0.1802, 0.381, 0.7359], ["O", 0.1955, 0.9382, 0.8884], ["Y", 0.7943, 0.5339, 0.0], ["O", 0.4262, 0.7345, 0.2607], ["O", 0.9416, 0.5172, 0.8645], ["Y", 0.0782, 0.9526, 0.3571], ["Al", 0.4102, 0.7291, 0.9883], ["Al", 0.3893, 0.2197, 0.6142], ["O", 0.5571, 0.9036, 0.3924], ["Al", 0.8299, 0.9822, 0.5209], ["Al", 0.859, 0.1535, 0.3107], ["O", 0.7063, 0.9914, 0.0012], ["O", 0.755, 0.7172, 0.9417], ["O", 0.7477, 0.3659, 0.153], ["O", 0.617, 0.1957, 0.83], ["Al", 0.7834, 0.7011, 0.5328], ["O", 0.4895, 0.5404, 0.3993], ["O", 0.6889, 0.4064, 0.3725], ["Al", 0.127, 0.6141, 0.4176], ["Al", 0.4587, 0.4517, 0.6977], ["O", 0.7717, 0.3093, 0.6651], ["O", 0.4896, 0.8692, 0.6259], ["O", 0.8843, 0.1604, 0.8941], ["Al", 0.5517, 0.9795, 0.5319], ["Al", 0.6143, 0.309, 0.2409], ["O", 0.3043, 0.192, 0.1575], ["Al", 0.0289, 0.6813, 0.1772], ["O", 0.1217, 0.3545, 0.8763], ["O", 0.0516, 0.7077, 0.5277], ["Al", 0.5453, 0.6848, 0.1734], ["O", 0.2675, 0.9213, 0.3352], ["O", 0.2677, 0.4128, 0.3368], ["O", 0.7554, 0.3688, 0.9028], ["O", 0.3828, 0.1335, 0.743], ["Y", 0.7413, 0.2113, 0.0221], ["Al", 0.4225, 0.4141, 0.329], ["O", 0.0906, 0.9724, 0.1191], ["O", 0.6312, 0.6619, 0.5245], ["O", 0.3276, 0.3638, 0.7031], ["Y", 0.894, 0.945, 0.0711], ["O", 0.574, 0.1854, 0.1303], ["Al", 0.1836, 0.7974, 0.553], ["Al", 0.8482, 0.7704, 0.8166], ["O", 0.2982, 0.6577, 0.8964], ["O", 0.9117, 0.2801, 0.3896], ["O", 0.6691, 0.6545, 0.2603], ["O", 0.7023, 0.1598, 0.3185], ["O", 0.4963, 0.8014, 0.8753], ["Al", 0.662, 0.3444, 0.7735], ["O", 0.8947, 0.1302, 0.1576], ["Al", 0.1696, 0.87, 0.024], ["Al", 0.648, 0.5584, 0.3893], ["O", 0.4363, 0.0061, 0.2018], ["Al", 0.4628, 0.1988, 0.8675], ["O", 0.9038, 0.0379, 0.3992], ["Al", 0.4299, 0.1237, 0.0998], ["O", 0.2632, 0.4763, 0.0799], ["O", 0.1352, 0.6054, 0.2592], ["O", 0.1299, 0.9402, 0.549], ["O", 0.249, 0.7956, 0.6943], ["Y", 0.1275, 0.5491, 0.941], ["O", 0.4919, 0.2769, 0.3559], ["O", 0.4811, 0.5993, 0.0471], ["Y", 0.1132, 0.1792, 0.1382], ["O", 0.5254, 0.3216, 0.6303], ["O", 0.6942, 0.0471, 0.5703], ["O", 0.4939, 0.4157, 0.1859], ["O", 0.9092, 0.9116, 0.8807], ["Y", 0.0582, 0.9198, 0.747], ["O", 0.0419, 0.4883, 0.4505], ["O", 0.4418, 0.339, 0.9385], ["Al", 0.6446, 0.8447, 0.952], ["O", 0.7777, 0.8707, 0.2084], ["O", 0.3117, 0.827, 0.0746], ["Al", 0.2866, 0.6533, 0.7418], ["O", 0.2694, 0.2242, 0.5153], ["O", 0.0828, 0.7339, 0.0427], ["O", 0.9994, 0.7367, 0.7703], ["Y", 0.627, 0.9863, 0.2256], ["O", 0.261, 0.6905, 0.4646], ["Y", 0.3731, 0.9439, 0.795], ["Y", 0.452, 0.7316, 0.4552], ["O", 0.9208, 0.5715, 0.1409]]}, "run_times": ["r²SCAN and HSE06 on the channel's crystal in our DFT code (8 atoms): 9 s on 16 vCPUs (AMD EPYC).", "melt, quench and vibrations of the glass with PET-MAD, 6 runs (110 atoms): 780 to 2,327 s each on 4 vCPUs (AMD EPYC, Intel Xeon).", "r²SCAN relaxation of the glass in our DFT code, 6 runs (110 atoms): 88 to 298 s each on 16 vCPUs (AMD EPYC, Intel Xeon).", "levels of the glass in our DFT code, once with HSE06 and twice with dielectric-dependent PBE0, 6 runs (110 atoms): 151 to 569 s each on 16 vCPUs (AMD EPYC).", "melt and quench of the insulator on the channel with PET-MAD, 10 runs (240 atoms): 718 to 1,574 s each on 16 vCPUs (AMD EPYC, Intel Xeon).", "r²SCAN relaxation of the stack in our DFT code, 10 runs (240 atoms): 72 to 208 s each on 16 vCPUs (AMD EPYC, Intel Xeon)."]}